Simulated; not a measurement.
{"material": "amorphous Mg₀.₇In₀.₃O₁.₁₅ on Ge", "family": "amorphous insulators on silicon, germanium and other cubic channels", "design": {"channel": "Ge", "host": "Mg", "guest": "In", "share": 0.3, "nitrogen": 0}, "what": "one periodic stack of amorphous Mg₀.₇In₀.₃O₁.₁₅ and Ge(001), with two interfaces", "formula": "In22Mg51Ge88O100", "method": "A stack is periodic, with two abrupt interfaces on Ge(001), and has no native oxide, interlayer, hydrogen or fixed charge. The insulator has just enough extra anions to take the electrons of the faces' cut bonds. The insulator was melted and quenched between the faces by the learned potential PET-MAD, with every mass set to 25 u, under restraints that keep the channel whole, its back bonds free of anions, the anions apart and the film unpolarised. Then r²SCAN relaxed it for up to about eight steps at one k-point, with the channel's inner planes held, and lined up the two sides by the potentials at their atoms. The insulator's edges are medians over 6 cells of the glass alone, which PET-MAD quenched and r²SCAN relaxed. They are from PBE0 with 1/ε∞ of exact exchange, in one snapshot of PET-MAD's zero-point and 300 K vibrations. The channel's edges are HSE06's at r²SCAN's lattice, with the valence edge raised as spin–orbit coupling raises r²SCAN's. The code is our DFT code, but for the channel's lattice and spin–orbit shift and the glass's ε∞, which are VASP's.", "check_against_measurements": {"summary": "This method failed its check, against internal photoemission from one group on 12 channels and photoemission from seven groups on silicon. Between channels, a change in the insulator's conduction edge over the channel's valence edge was 0.68 eV off (root mean square), where 0.5 was allowed and predicting no change gives 0.70. A change of insulator was 0.69 eV off for electrons, against 0.64, and 0.87 for holes, against 0.92. Without silica, both were about twice as far off as predicting no change. Against internal photoemission, the conduction edges of insulators other than silica lay 0.5 eV too low on silicon, on average, and 0.5 eV too high on germanium. Barriers for holes were 0.7 eV too high on average, and Al₂O₃'s and HfO₂'s on silicon 0.9 to 2.3 eV too high. Nine of the alloy channels weren't compared, SiGe among them. The channel's gap, which the barrier for electrons subtracts, is unchecked, as are the density, the permittivity and the bonds.", "properties": {}}, "caveats": ["The potential feels no long-range field, and it sets where the ions near the interface end up, and so the interface's dipole. Melting eight pairs again in r²SCAN moved their mean barriers by up to 0.7 eV, and the standard errors leave that out.", "A stack has a gap if r²SCAN gives it over 0.3 eV at its one k-point. The others are averaged in, and the mean is unsound if they are the majority.", "By our own rule, a cell is partly crystallised if its cations' strongest Bragg peak is over half a perfect crystal's. Glassy ones have 0.15 to 0.4 of it, and some lie between.", "The hybrid's gaps of these glasses can miss those of real films by about 2 eV either way. Silica's is 9.9 eV against a measured 8.9 (Afanas'ev and Stesmans, 2000)."], "this_stack": {"electron_barrier_ev": 0.509, "hole_barrier_ev": 2.92, "r2scan_gap_at_one_k_point_ev": 0.772}, "mean_of_all_stacks": {"electron_barrier_ev": 0.277, "hole_barrier_ev": 3.152, "percent_with_a_gap": 80.0}, "partly_crystallised": false, "strongest_bragg_peak_of_the_cations": 0.226, "mean_atom_of_the_channel_faces": {"bonds_to_insulator_anions": 2.125, "bonds_to_insulator_cations": 0.25, "bonds_along_the_face": 0.0, "share_with_under_four_bonds": 0.0}, "largest_force_left_ev_angstrom": 0.085, "quench_ps": 14.1, "structure_from_learned_potential": {"lattice_angstrom": [[11.361, 0.0, 0.0], [0.0, 11.361, 0.0], [0.0, 0.0, 33.028]], "sites_fractional": [["Ge", 0.0371, 0.028, 0.4278], ["Ge", 0.2401, 0.2388, 0.4247], ["Ge", 0.016, 0.4807, 0.4263], ["Ge", 0.2719, 0.7545, 0.4488], ["Ge", 0.4614, 0.9856, 0.435], ["Ge", 0.802, 0.2787, 0.4291], ["Ge", 0.5296, 0.5248, 0.421], ["Ge", 0.7602, 0.7255, 0.4332], ["Ge", 0.1327, 0.3697, 0.3803], ["Ge", 0.3768, 0.1208, 0.3847], ["Ge", 0.1395, 0.8641, 0.3921], ["Ge", 0.3704, 0.638, 0.3883], ["Ge", 0.6445, 0.3742, 0.3857], ["Ge", 0.8875, 0.1253, 0.3862], ["Ge", 0.6283, 0.8748, 0.3965], ["Ge", 0.8895, 0.6206, 0.3865], ["Ge", 0.0011, 0.2499, 0.3412], ["Ge", 0.2485, 0.9955, 0.3444], ["Ge", 0.0059, 0.7554, 0.3456], ["Ge", 0.2562, 0.5058, 0.3435], ["Ge", 0.5054, 0.2519, 0.3452], ["Ge", 0.7472, 0.9994, 0.348], ["Ge", 0.5049, 0.7574, 0.3464], ["Ge", 0.7582, 0.5045, 0.3428], ["Ge", 0.125, 0.125, 0.301], ["Ge", 0.375, 0.375, 0.301], ["Ge", 0.125, 0.625, 0.301], ["Ge", 0.375, 0.875, 0.301], ["Ge", 0.625, 0.125, 0.301], ["Ge", 0.875, 0.375, 0.301], ["Ge", 0.625, 0.625, 0.301], ["Ge", 0.875, 0.875, 0.301], ["Ge", 0.0, 0.0, 0.258], ["Ge", 0.25, 0.25, 0.258], ["Ge", 0.0, 0.5, 0.258], ["Ge", 0.25, 0.75, 0.258], ["Ge", 0.5, 0.0, 0.258], ["Ge", 0.75, 0.25, 0.258], ["Ge", 0.5, 0.5, 0.258], ["Ge", 0.75, 0.75, 0.258], ["Ge", 0.125, 0.375, 0.215], ["Ge", 0.375, 0.125, 0.215], ["Ge", 0.125, 0.875, 0.215], ["Ge", 0.375, 0.625, 0.215], ["Ge", 0.625, 0.375, 0.215], ["Ge", 0.875, 0.125, 0.215], ["Ge", 0.625, 0.875, 0.215], ["Ge", 0.875, 0.625, 0.215], ["Ge", 0.0, 0.25, 0.172], ["Ge", 0.25, 0.0, 0.172], ["Ge", 0.0, 0.75, 0.172], ["Ge", 0.25, 0.5, 0.172], ["Ge", 0.5, 0.25, 0.172], ["Ge", 0.75, 0.0, 0.172], ["Ge", 0.5, 0.75, 0.172], ["Ge", 0.75, 0.5, 0.172], ["Ge", 0.125, 0.125, 0.129], ["Ge", 0.375, 0.375, 0.129], ["Ge", 0.125, 0.625, 0.129], ["Ge", 0.375, 0.875, 0.129], ["Ge", 0.625, 0.125, 0.129], ["Ge", 0.875, 0.375, 0.129], ["Ge", 0.625, 0.625, 0.129], ["Ge", 0.875, 0.875, 0.129], ["Ge", 0.0044, 0.9993, 0.0834], ["Ge", 0.2539, 0.2469, 0.0853], ["Ge", 0.9999, 0.5038, 0.0878], ["Ge", 0.2557, 0.7495, 0.0815], ["Ge", 0.5002, 0.0005, 0.0857], ["Ge", 0.7489, 0.2521, 0.0852], ["Ge", 0.5035, 0.4993, 0.0803], ["Ge", 0.7433, 0.7549, 0.0859], ["Ge", 0.1288, 0.3788, 0.0477], ["Ge", 0.3848, 0.1302, 0.0405], ["Ge", 0.1419, 0.8903, 0.0366], ["Ge", 0.3878, 0.6311, 0.0334], ["Ge", 0.639, 0.3748, 0.0358], ["Ge", 0.8732, 0.1266, 0.0434], ["Ge", 0.6381, 0.8945, 0.0423], ["Ge", 0.8769, 0.6338, 0.0463], ["Ge", 0.9975, 0.2644, 0.0059], ["Ge", 0.302, 0.9879, 0.9907], ["Ge", 0.0064, 0.7542, 0.0018], ["Ge", 0.2221, 0.5161, 0.0001], ["Ge", 0.5248, 0.2295, 0.9932], ["Ge", 0.7495, 0.0374, 0.9906], ["Ge", 0.5166, 0.7792, 0.9933], ["Ge", 0.8008, 0.4857, 0.9984], ["O", 0.2471, 0.3708, 0.6116], ["O", 0.4694, 0.0654, 0.481], ["Mg", 0.2887, 0.3109, 0.8273], ["In", 0.2309, 0.9355, 0.5913], ["O", 0.3561, 0.7196, 0.6992], ["O", 0.2423, 0.8795, 0.8664], ["Mg", 0.8098, 0.5, 0.8997], ["O", 0.3829, 0.8812, 0.5475], ["O", 0.2843, 0.0457, 0.941], ["In", 0.8364, 0.6273, 0.7442], ["O", 0.7585, 0.5812, 0.69], ["O", 0.1542, 0.9098, 0.7865], ["O", 0.3976, 0.869, 0.971], ["O", 0.0461, 0.9888, 0.8982], ["O", 0.7845, 0.8882, 0.8911], ["O", 0.334, 0.9024, 0.4554], ["O", 0.5478, 0.704, 0.6458], ["In", 0.6562, 0.451, 0.5792], ["O", 0.3701, 0.6665, 0.4801], ["O", 0.9687, 0.5668, 0.5513], ["In", 0.6268, 0.0184, 0.63], ["In", 0.3248, 0.7004, 0.5452], ["Mg", 0.1039, 0.5739, 0.7223], ["O", 0.8055, 0.0695, 0.6415], ["O", 0.3593, 0.7557, 0.791], ["Mg", 0.6077, 0.1736, 0.7339], ["Mg", 0.0737, 0.6113, 0.938], ["O", 0.7297, 0.6153, 0.5946], ["Mg", 0.0689, 0.2379, 0.8411], ["O", 0.7008, 0.3554, 0.8952], ["O", 0.1853, 0.1748, 0.792], ["O", 0.8875, 0.8012, 0.6356], ["Mg", 0.5388, 0.3649, 0.8065], ["O", 0.1455, 0.9938, 0.5345], ["Mg", 0.8934, 0.3837, 0.7754], ["Mg", 0.1002, 0.2973, 0.6883], ["Mg", 0.933, 0.3997, 0.5511], ["O", 0.4905, 0.8109, 0.8725], ["O", 0.1566, 0.7453, 0.4888], ["O", 0.2452, 0.6033, 0.8432], ["Mg", 0.6504, 0.1817, 0.9142], ["In", 0.2677, 0.8307, 0.7409], ["O", 0.5544, 0.5273, 0.8304], ["Mg", 0.0033, 0.7867, 0.6796], ["O", 0.8594, 0.451, 0.8357], ["Mg", 0.4779, 0.8401, 0.6787], ["O", 0.9136, 0.3819, 0.9789], ["Mg", 0.5266, 0.3008, 0.6643], ["Mg", 0.3582, 0.3783, 0.7245], ["O", 0.5273, 0.0728, 0.888], ["O", 0.4956, 0.4493, 0.6964], ["O", 0.2095, 0.0976, 0.6209], ["Mg", 0.6371, 0.3869, 0.4901], ["O", 0.3744, 0.966, 0.7186], ["In", 0.3429, 0.0794, 0.6685], ["O", 0.967, 0.9988, 0.4749], ["Mg", 0.0038, 0.6984, 0.5986], ["O", 0.3397, 0.1685, 0.545], ["O", 0.3913, 0.0398, 0.8047], ["O", 0.9883, 0.5082, 0.9026], ["O", 0.9236, 0.2148, 0.8032], ["O", 0.7363, 0.4665, 0.7649], ["O", 0.7958, 0.316, 0.5744], ["Mg", 0.4849, 0.21, 0.5799], ["O", 0.4482, 0.2884, 0.854], ["O", 0.6178, 0.2178, 0.7914], ["O", 0.6454, 0.8993, 0.6803], ["O", 0.099, 0.6192, 0.9969], ["Mg", 0.7312, 0.8752, 0.7694], ["O", 0.1901, 0.1499, 0.7054], ["O", 0.8675, 0.071, 0.5553], ["In", 0.7713, 0.0922, 0.8014], ["O", 0.0835, 0.2236, 0.964], ["O", 0.4915, 0.1439, 0.6371], ["O", 0.7327, 0.0486, 0.7406], ["O", 0.702, 0.5137, 0.5199], ["O", 0.0271, 0.7262, 0.8485], ["In", 0.0269, 0.8572, 0.5099], ["O", 0.8084, 0.8975, 0.9787], ["Mg", 0.3881, 0.1632, 0.9044], ["In", 0.2423, 0.7472, 0.648], ["O", 0.9804, 0.0146, 0.7155], ["Mg", 0.4293, 0.228, 0.4983], ["Mg", 0.1921, 0.4974, 0.6447], ["O", 0.4922, 0.4649, 0.4698], ["O", 0.9592, 0.2945, 0.7253], ["O", 0.7535, 0.7116, 0.7936], ["O", 0.9728, 0.2339, 0.8895], ["Mg", 0.3705, 0.4764, 0.5863], ["Mg", 0.6203, 0.9341, 0.8751], ["Mg", 0.5317, 0.3903, 0.8962], ["Mg", 0.3258, 0.1101, 0.7526], ["O", 0.1984, 0.4376, 0.701], ["O", 0.9961, 0.2151, 0.6485], ["O", 0.1219, 0.5111, 0.4635], ["In", 0.3952, 0.5817, 0.8073], ["O", 0.6676, 0.8703, 0.5943], ["Mg", 0.5819, 0.7118, 0.587], ["O", 0.5137, 0.3734, 0.6069], ["Mg", 0.8385, 0.9196, 0.5925], ["Mg", 0.446, 0.5915, 0.6706], ["O", 0.7532, 0.1297, 0.863], ["O", 0.9213, 0.8056, 0.5557], ["Mg", 0.3542, 0.8517, 0.9103], ["O", 0.1198, 0.8909, 0.6497], ["Mg", 0.0945, 0.8279, 0.8995], ["O", 0.7896, 0.1248, 0.9472], ["In", 0.0382, 0.149, 0.7543], ["In", 0.7281, 0.7266, 0.6537], ["In", 0.7201, 0.1757, 0.5367], ["O", 0.6266, 0.7635, 0.525], ["Mg", 0.1947, 0.7665, 0.8253], ["O", 0.6344, 0.6286, 0.4446], ["O", 0.3111, 0.3098, 0.465], ["In", 0.8836, 0.0544, 0.9003], ["O", 0.2141, 0.7201, 0.9237], ["Mg", 0.3172, 0.006, 0.5121], ["O", 0.861, 0.8073, 0.7229], ["O", 0.9766, 0.7545, 0.9468], ["O", 0.7322, 0.2447, 0.4756], ["Mg", 0.8278, 0.29, 0.86], ["Mg", 0.0301, 0.3571, 0.9276], ["O", 0.3249, 0.5919, 0.6282], ["In", 0.782, 0.7567, 0.9393], ["O", 0.2279, 0.1766, 0.8728], ["Mg", 0.5632, 0.9145, 0.5454], ["Mg", 0.1346, 0.1185, 0.9209], ["O", 0.7762, 0.5684, 0.9543], ["O", 0.2564, 0.5233, 0.5367], ["O", 0.9892, 0.5393, 0.766], ["O", 0.7444, 0.6527, 0.8778], ["Mg", 0.461, 0.8791, 0.8173], ["In", 0.1961, 0.2338, 0.5786], ["In", 0.8505, 0.7866, 0.8428], ["O", 0.1758, 0.7555, 0.5802], ["In", 0.0334, 0.533, 0.8393], ["O", 0.0808, 0.6322, 0.6541], ["O", 0.1377, 0.3889, 0.8343], ["Mg", 0.5226, 0.127, 0.8312], ["O", 0.6844, 0.2796, 0.6917], ["Mg", 0.7205, 0.555, 0.8191], ["Mg", 0.0121, 0.1075, 0.522], ["O", 0.4662, 0.5402, 0.9102], ["O", 0.1036, 0.7492, 0.7287], ["Mg", 0.9004, 0.1843, 0.6014], ["O", 0.4321, 0.2127, 0.7164], ["O", 0.3666, 0.9044, 0.6363], ["O", 0.0319, 0.2559, 0.5519], ["O", 0.5945, 0.0759, 0.5655], ["Mg", 0.1062, 0.585, 0.5167], ["Mg", 0.8478, 0.2181, 0.685], ["O", 0.1982, 0.4714, 0.9469], ["O", 0.1369, 0.1383, 0.4488], ["O", 0.5939, 0.7472, 0.9479], ["O", 0.3775, 0.4111, 0.7826], ["O", 0.5628, 0.2885, 0.5298], ["In", 0.2247, 0.0282, 0.8325], ["In", 0.2964, 0.5704, 0.9033], ["Mg", 0.5689, 0.6667, 0.8919], ["Mg", 0.6677, 0.4467, 0.7113], ["Mg", 0.0812, 0.0583, 0.6661], ["In", 0.7962, 0.6742, 0.5351], ["O", 0.5972, 0.0914, 0.9817], ["O", 0.8792, 0.9288, 0.8007], ["O", 0.4784, 0.5976, 0.5583], ["O", 0.9073, 0.3828, 0.449], ["Mg", 0.5502, 0.6241, 0.5025], ["O", 0.6247, 0.9471, 0.8133], ["Mg", 0.998, 0.8795, 0.7583], ["O", 0.4924, 0.2675, 0.9414], ["Mg", 0.81, 0.9635, 0.6952], ["Mg", 0.3093, 0.481, 0.4818], ["O", 0.8526, 0.7367, 0.4758]]}, "structure_after_r2scan": {"lattice_angstrom": [[11.361, 0.0, 0.0], [0.0, 11.361, 0.0], [0.0, 0.0, 33.028]], "sites_fractional": [["Ge", 0.0269, 0.0276, 0.428], ["Ge", 0.2314, 0.2342, 0.4255], ["Ge", 0.0052, 0.4758, 0.4264], ["Ge", 0.2575, 0.7526, 0.4481], ["Ge", 0.4525, 0.9816, 0.4367], ["Ge", 0.7923, 0.2778, 0.4303], ["Ge", 0.5226, 0.5244, 0.4211], ["Ge", 0.749, 0.7248, 0.4335], ["Ge", 0.1267, 0.3679, 0.381], ["Ge", 0.3718, 0.1184, 0.3861], ["Ge", 0.1295, 0.8637, 0.3932], ["Ge", 0.3648, 0.6363, 0.3886], ["Ge", 0.6386, 0.3746, 0.3864], ["Ge", 0.881, 0.1276, 0.3867], ["Ge", 0.6218, 0.8749, 0.3973], ["Ge", 0.8825, 0.6207, 0.3878], ["Ge", 0.9981, 0.2478, 0.3409], ["Ge", 0.2449, 0.9924, 0.3447], ["Ge", 0.0018, 0.7522, 0.3452], ["Ge", 0.2533, 0.5028, 0.3434], ["Ge", 0.5019, 0.2488, 0.3453], ["Ge", 0.7441, 0.9985, 0.3476], ["Ge", 0.5018, 0.7547, 0.3463], ["Ge", 0.7558, 0.5025, 0.3429], ["Ge", 0.125, 0.125, 0.301], ["Ge", 0.375, 0.375, 0.301], ["Ge", 0.125, 0.625, 0.301], ["Ge", 0.375, 0.875, 0.301], ["Ge", 0.625, 0.125, 0.301], ["Ge", 0.875, 0.375, 0.301], ["Ge", 0.625, 0.625, 0.301], ["Ge", 0.875, 0.875, 0.301], ["Ge", 0.0, 0.0, 0.258], ["Ge", 0.25, 0.25, 0.258], ["Ge", 0.0, 0.5, 0.258], ["Ge", 0.25, 0.75, 0.258], ["Ge", 0.5, 0.0, 0.258], ["Ge", 0.75, 0.25, 0.258], ["Ge", 0.5, 0.5, 0.258], ["Ge", 0.75, 0.75, 0.258], ["Ge", 0.125, 0.375, 0.215], ["Ge", 0.375, 0.125, 0.215], ["Ge", 0.125, 0.875, 0.215], ["Ge", 0.375, 0.625, 0.215], ["Ge", 0.625, 0.375, 0.215], ["Ge", 0.875, 0.125, 0.215], ["Ge", 0.625, 0.875, 0.215], ["Ge", 0.875, 0.625, 0.215], ["Ge", 0.0, 0.25, 0.172], ["Ge", 0.25, 0.0, 0.172], ["Ge", 0.0, 0.75, 0.172], ["Ge", 0.25, 0.5, 0.172], ["Ge", 0.5, 0.25, 0.172], ["Ge", 0.75, 0.0, 0.172], ["Ge", 0.5, 0.75, 0.172], ["Ge", 0.75, 0.5, 0.172], ["Ge", 0.125, 0.125, 0.129], ["Ge", 0.375, 0.375, 0.129], ["Ge", 0.125, 0.625, 0.129], ["Ge", 0.375, 0.875, 0.129], ["Ge", 0.625, 0.125, 0.129], ["Ge", 0.875, 0.375, 0.129], ["Ge", 0.625, 0.625, 0.129], ["Ge", 0.875, 0.875, 0.129], ["Ge", 0.0023, 0.0004, 0.0842], ["Ge", 0.2505, 0.2482, 0.0867], ["Ge", 0.9989, 0.5041, 0.0882], ["Ge", 0.2529, 0.7493, 0.0822], ["Ge", 0.4966, 0.0025, 0.0866], ["Ge", 0.7476, 0.2515, 0.0855], ["Ge", 0.5012, 0.4994, 0.0816], ["Ge", 0.741, 0.7555, 0.0866], ["Ge", 0.1247, 0.3761, 0.048], ["Ge", 0.3762, 0.1291, 0.042], ["Ge", 0.1337, 0.8858, 0.0374], ["Ge", 0.3819, 0.6277, 0.035], ["Ge", 0.6318, 0.3731, 0.0371], ["Ge", 0.8686, 0.1227, 0.0437], ["Ge", 0.6311, 0.8933, 0.0439], ["Ge", 0.871, 0.6307, 0.0472], ["Ge", 0.9917, 0.2621, 0.0075], ["Ge", 0.2922, 0.9846, 0.9939], ["Ge", 0.9988, 0.7489, 0.0034], ["Ge", 0.2159, 0.5146, 0.0016], ["Ge", 0.5155, 0.2264, 0.9961], ["Ge", 0.7417, 0.026, 0.994], ["Ge", 0.5069, 0.7778, 0.9974], ["Ge", 0.7929, 0.4823, 0.0006], ["O", 0.2271, 0.3623, 0.6119], ["O", 0.4599, 0.0565, 0.484], ["Mg", 0.2668, 0.3025, 0.8311], ["In", 0.2118, 0.9294, 0.5912], ["O", 0.3346, 0.7112, 0.7003], ["O", 0.2276, 0.8696, 0.8682], ["Mg", 0.7934, 0.4929, 0.9009], ["O", 0.3632, 0.8763, 0.5486], ["O", 0.2699, 0.0366, 0.9438], ["In", 0.8142, 0.6204, 0.7454], ["O", 0.7343, 0.5751, 0.6915], ["O", 0.1329, 0.8968, 0.789], ["O", 0.388, 0.8667, 0.9752], ["O", 0.0316, 0.9804, 0.899], ["O", 0.7689, 0.8804, 0.8931], ["O", 0.324, 0.899, 0.4562], ["O", 0.5267, 0.6958, 0.6464], ["In", 0.633, 0.4454, 0.5786], ["O", 0.3534, 0.664, 0.4805], ["O", 0.9508, 0.5594, 0.5517], ["In", 0.6055, 0.0126, 0.631], ["In", 0.3054, 0.6959, 0.5445], ["Mg", 0.0798, 0.5662, 0.7218], ["O", 0.7813, 0.068, 0.6443], ["O", 0.3399, 0.746, 0.7926], ["Mg", 0.5837, 0.1654, 0.7352], ["Mg", 0.0634, 0.6003, 0.9402], ["O", 0.7094, 0.6091, 0.5953], ["Mg", 0.0446, 0.2283, 0.841], ["O", 0.6849, 0.3466, 0.8978], ["O", 0.1551, 0.1626, 0.7947], ["O", 0.8658, 0.7966, 0.6368], ["Mg", 0.5129, 0.3535, 0.8086], ["O", 0.1237, 0.985, 0.5354], ["Mg", 0.8705, 0.3771, 0.7754], ["Mg", 0.0762, 0.2892, 0.6889], ["Mg", 0.9098, 0.3928, 0.5504], ["O", 0.474, 0.8055, 0.8764], ["O", 0.1415, 0.7422, 0.4894], ["O", 0.2298, 0.5941, 0.8456], ["Mg", 0.6354, 0.1732, 0.9163], ["In", 0.2452, 0.8204, 0.7419], ["O", 0.5322, 0.5151, 0.8314], ["Mg", 0.9824, 0.7803, 0.6804], ["O", 0.8383, 0.4454, 0.8381], ["Mg", 0.4567, 0.8313, 0.6791], ["O", 0.9046, 0.3782, 0.9819], ["Mg", 0.5044, 0.2949, 0.6652], ["Mg", 0.3337, 0.3685, 0.726], ["O", 0.5097, 0.0651, 0.8907], ["O", 0.4714, 0.4416, 0.6987], ["O", 0.1874, 0.0901, 0.6221], ["Mg", 0.6199, 0.3814, 0.4898], ["O", 0.3487, 0.9583, 0.7205], ["In", 0.3202, 0.0706, 0.6695], ["O", 0.9516, 0.9973, 0.4745], ["Mg", 0.9852, 0.6922, 0.5989], ["O", 0.32, 0.1595, 0.5463], ["O", 0.3675, 0.0323, 0.8072], ["O", 0.9729, 0.5002, 0.9051], ["O", 0.8973, 0.2102, 0.8043], ["O", 0.7153, 0.4602, 0.7663], ["O", 0.7742, 0.3097, 0.5754], ["Mg", 0.4642, 0.2041, 0.5814], ["O", 0.4279, 0.2807, 0.8577], ["O", 0.5942, 0.2087, 0.7934], ["O", 0.6224, 0.8929, 0.6816], ["O", 0.0908, 0.6132, 0.9996], ["Mg", 0.7096, 0.867, 0.7707], ["O", 0.1653, 0.1429, 0.7072], ["O", 0.8455, 0.0626, 0.5567], ["In", 0.7486, 0.0846, 0.8024], ["O", 0.0708, 0.2191, 0.9642], ["O", 0.4691, 0.1377, 0.6388], ["O", 0.71, 0.0403, 0.7423], ["O", 0.686, 0.5073, 0.5203], ["O", 0.0094, 0.7163, 0.8511], ["In", 0.0013, 0.8478, 0.5071], ["O", 0.8097, 0.8875, 0.9818], ["Mg", 0.3727, 0.1596, 0.906], ["In", 0.2219, 0.7392, 0.6481], ["O", 0.9581, 0.0036, 0.7168], ["Mg", 0.412, 0.2188, 0.5], ["Mg", 0.1707, 0.4884, 0.6449], ["O", 0.4793, 0.4657, 0.4696], ["O", 0.9342, 0.2864, 0.7259], ["O", 0.733, 0.7035, 0.7959], ["O", 0.9508, 0.2241, 0.89], ["Mg", 0.3486, 0.4709, 0.586], ["Mg", 0.6046, 0.9281, 0.8768], ["Mg", 0.5164, 0.3842, 0.8985], ["Mg", 0.3012, 0.1002, 0.754], ["O", 0.1748, 0.4289, 0.7017], ["O", 0.9741, 0.2076, 0.6492], ["O", 0.1102, 0.5065, 0.464], ["In", 0.3745, 0.5709, 0.8071], ["O", 0.6458, 0.8648, 0.5954], ["Mg", 0.561, 0.7069, 0.5873], ["O", 0.4928, 0.3678, 0.6082], ["Mg", 0.8167, 0.9105, 0.5919], ["Mg", 0.4248, 0.5828, 0.671], ["O", 0.7334, 0.1201, 0.8645], ["O", 0.9044, 0.7987, 0.5563], ["Mg", 0.3385, 0.8512, 0.9134], ["O", 0.0995, 0.883, 0.6516], ["Mg", 0.0807, 0.8188, 0.9014], ["O", 0.7737, 0.1092, 0.9487], ["In", 0.013, 0.1407, 0.7544], ["In", 0.7069, 0.7188, 0.6538], ["In", 0.7002, 0.1702, 0.537], ["O", 0.6088, 0.7589, 0.5262], ["Mg", 0.1773, 0.7563, 0.827], ["O", 0.6242, 0.629, 0.4458], ["O", 0.2992, 0.3053, 0.4667], ["In", 0.8679, 0.0462, 0.9004], ["O", 0.2033, 0.7157, 0.9271], ["Mg", 0.2955, 0.9976, 0.5116], ["O", 0.8378, 0.7998, 0.7251], ["O", 0.9677, 0.7446, 0.949], ["O", 0.7217, 0.2421, 0.477], ["Mg", 0.8062, 0.2817, 0.8601], ["Mg", 0.0121, 0.3461, 0.9269], ["O", 0.3038, 0.5826, 0.6293], ["In", 0.7727, 0.7504, 0.9415], ["O", 0.211, 0.1679, 0.875], ["Mg", 0.5427, 0.9119, 0.545], ["Mg", 0.1212, 0.1084, 0.9226], ["O", 0.7651, 0.562, 0.9563], ["O", 0.2392, 0.5179, 0.5369], ["O", 0.9677, 0.5316, 0.767], ["O", 0.7272, 0.6469, 0.8807], ["Mg", 0.4379, 0.8704, 0.8204], ["In", 0.1747, 0.2252, 0.579], ["In", 0.8324, 0.778, 0.8442], ["O", 0.1593, 0.7479, 0.5822], ["In", 0.0132, 0.5247, 0.841], ["O", 0.0587, 0.6233, 0.6555], ["O", 0.1158, 0.3793, 0.8386], ["Mg", 0.5015, 0.1154, 0.8329], ["O", 0.6603, 0.2733, 0.6939], ["Mg", 0.6979, 0.546, 0.8202], ["Mg", 0.9906, 0.098, 0.5234], ["O", 0.4566, 0.5354, 0.9141], ["O", 0.0803, 0.7405, 0.7303], ["Mg", 0.879, 0.179, 0.6016], ["O", 0.4078, 0.2037, 0.7186], ["O", 0.3454, 0.8977, 0.6374], ["O", 0.0088, 0.2475, 0.5534], ["O", 0.5756, 0.0724, 0.5672], ["Mg", 0.0888, 0.5785, 0.5168], ["Mg", 0.8224, 0.212, 0.6847], ["O", 0.193, 0.4687, 0.9492], ["O", 0.1309, 0.1317, 0.45], ["O", 0.5847, 0.7436, 0.9525], ["O", 0.3523, 0.3982, 0.7849], ["O", 0.5441, 0.2856, 0.5306], ["In", 0.2008, 0.0181, 0.8346], ["In", 0.2879, 0.5697, 0.9049], ["Mg", 0.5551, 0.6649, 0.8966], ["Mg", 0.6441, 0.44, 0.7128], ["Mg", 0.0586, 0.0501, 0.6667], ["In", 0.7779, 0.6674, 0.5358], ["O", 0.5894, 0.0897, 0.9878], ["O", 0.8584, 0.9214, 0.8029], ["O", 0.4597, 0.5913, 0.5587], ["O", 0.8975, 0.3807, 0.4508], ["Mg", 0.532, 0.6208, 0.5024], ["O", 0.6024, 0.9399, 0.8155], ["Mg", 0.9766, 0.8702, 0.7597], ["O", 0.4794, 0.2599, 0.9445], ["Mg", 0.7869, 0.9565, 0.6962], ["Mg", 0.2933, 0.4784, 0.4811], ["O", 0.8393, 0.7371, 0.4774]]}, "definitions": "The barrier for holes is the channel's valence edge less the insulator's, and that for electrons is the insulator's conduction edge less the channel's. By our own rule, the glass's valence edge passes over one filled level for every 20 anions, which in oxides usually puts it 0.2 to 0.7 eV under the highest, and with nitrogen can put it further. Its conduction edge passes over up to as many empty levels that are spread over fewer than ten atoms.", "run_times": ["r²SCAN and HSE06 on the channel's crystal in our DFT code (8 atoms): 44 s on 16 vCPUs (Intel Xeon).", "melt, quench and vibrations of the glass with PET-MAD, 6 runs (129 atoms): 2,327 to 3,607 s each on 4 vCPUs (AMD EPYC).", "r²SCAN relaxation of the glass in our DFT code, 6 runs (129 atoms): 152 to 751 s each on 16 vCPUs (Intel Xeon).", "levels of the glass in our DFT code, once with HSE06 and twice with dielectric-dependent PBE0, 6 runs (129 atoms): 602 to 876 s each on 16 vCPUs (Intel Xeon).", "melt and quench of the insulator on the channel with PET-MAD, 10 runs (261 atoms): 727 to 1,383 s each on 16 vCPUs (AMD EPYC, Intel Xeon).", "r²SCAN relaxation of the stack in our DFT code, 10 runs (261 atoms): 333 to 827 s each on 16 vCPUs (Intel Xeon)."]}